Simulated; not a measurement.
{"material": "amorphous Si₇₇Zr₁₂Ti₁₁ oxide", "family": "silicate glasses and oxynitrides", "design": {"base": "Si", "second": "Zr", "second_percent": 12, "third": "Ti", "third_percent": 11, "fourth": null, "fourth_percent": 0, "nitrogen": 0}, "nominal_atomic_percent": {"O": 66.67, "Si": 25.67, "Ti": 3.67, "Zr": 4.0}, "method": "One cell of this glass, which learned potentials quenched from the melt and DFT then relaxed. One cell's values scatter about the glass's. Springs kept the hot anions from pairing. So fast a quench leaves more disorder than a real glass has, and the composition may really crystallise or unmix. VASP then calculated the cells in r²SCAN+rVV10 at one k-point, without spin. A cell counts as relaxed if no force is over 0.15 eV/Å. A learned potential proposes how the ions follow a strain or a field, and directions in which it slides are pinned. That can leave one cell's modulus a fifth too high. The moduli are Voigt's averages, an upper bound. Neighbours are counted within 1.32 times the cation's usual distance to its three nearest anions, and their means are over the cations. The mean bond length averages each kind of bond's median. The formation energy is from the elements' crystals and molecules, whose runs had their own cutoff and k-meshes, with no correction. The electrons' responses are plain r²SCAN's. The spectrum is of independent electrons on a finer mesh, with the empty bands raised by HSE06's shift. Tauc's line is fitted where α is 30,000 to 100,000 per cm, and no gap is given where it ends well below the cells' lowest transitions. The index is at 633 nm, from ε∞ in a finite field, with that spectrum's dispersion.", "check_against_measurements": {"summary": "Against measurements on dense films and bulk glasses of oxides and oxynitrides, this method's mean error, and its root-mean-square error in a change, were: density 1% low and 5% (45 cases); Young's modulus 18% low and 21% (29 cases); index 1% high and 3% (34 cases); dielectric constant κ 3% low and 37% (76 cases); Tauc gap 13% low and 23% (31 cases, and 1 with no value). Over amorphous materials of all sorts, they were 1% high and 2% for 50 bond lengths, and 1% high and 13% for 53 coordination numbers. No formation energy or thermal conductivity was compared.", "properties": {"density": {"bar": "met", "least_change_taken_as_resolved": "12%"}, "Young's modulus": {"bar": "missed, with an error in a change of 21% (23% among films), against a bar of 11% and 64% for predicting no change", "least_change_taken_as_resolved": "26%"}, "refractive index": {"bar": "missed, with an error in a change of 4.1% among films, against a bar of 3.5% and 19% for predicting no change", "least_change_taken_as_resolved": "7%"}, "dielectric constant κ": {"bar": "missed, with an error in a change of 37% (45% among films), against a bar of 15% and 90% for predicting no change", "least_change_taken_as_resolved": "45%"}, "Tauc gap": {"bar": "missed, with an error in a change of 23%, against a bar of 9% and 39% for predicting no change", "least_change_taken_as_resolved": "26%"}, "mean bond length": {"bar": "missed, with an error in a change of 2.7% among films, against a bar of 2% and 22% for predicting no change", "least_change_taken_as_resolved": "4%"}, "mean coordination number": {"bar": "missed, with an error in a change of 13% (15% among films), against a bar of 10% and 69% for predicting no change", "least_change_taken_as_resolved": "17%"}}}, "atoms_in_the_cell": {"O": 66, "Si": 25, "Ti": 4, "Zr": 4}, "density_g_per_cm3": 2.388, "youngs_modulus_gpa": 44.405, "mean_coordination": 4.121, "mean_bond_length_angstrom": 1.703, "formation_energy_ev_per_atom": -3.037, "static_dielectric_constant": 4.686, "refractive_index": 1.543, "tauc_gap_ev": 5.709, "bulk_modulus_gpa": 27.555, "shear_modulus_gpa": 18.03, "electronic_dielectric_constant": 2.337, "hse06_gap_between_levels_at_gamma_ev": 4.108, "failures": [], "structure_from_the_learned_potential": {"cubic_cell_side_angstrom": 11.692, "positions_angstrom": {"O": [[4.861, 9.787, 11.14], [0.437, 10.54, 1.121], [11.54, 9.177, 10.702], [5.479, 6.232, 8.251], [10.099, 6.391, 2.69], [1.463, 3.313, 6.783], [2.053, 0.794, 8.269], [4.393, 1.285, 3.468], [5.988, 7.872, 5.722], [10.22, 3.201, 6.75], [8.357, 10.46, 9.259], [1.542, 4.597, 10.704], [6.04, 9.504, 1.665], [2.036, 2.621, 3.621], [3.566, 4.714, 3.346], [0.604, 7.401, 4.718], [6.45, 2.816, 3.862], [7.893, 6.04, 9.422], [7.619, 6.145, 6.714], [3.992, 10.183, 6.603], [4.075, 4.268, 10.95], [0.531, 7.569, 1.082], [1.032, 4.915, 2.745], [4.571, 0.353, 9.866], [1.522, 9.223, 6.711], [7.725, 3.569, 6.004], [3.587, 7.908, 7.659], [4.557, 2.563, 5.745], [5.062, 7.569, 3.084], [4.156, 2.537, 8.391], [6.264, 0.958, 7.94], [6.264, 5.351, 4.607], [2.237, 0.243, 2.616], [7.205, 8.377, 11.27], [7.653, 6.194, 1.672], [2.677, 5.658, 8.539], [8.474, 4.533, 3.597], [8.564, 1.212, 10.294], [9.928, 11.056, 11.387], [3.082, 8.165, 4.928], [1.177, 9.737, 3.978], [6.016, 5.715, 11.236], [0.106, 2.269, 9.158], [0.102, 5.085, 8.52], [4.911, 10.024, 3.905], [3.917, 6.239, 1.064], [7.465, 8.21, 8.171], [8.504, 1.191, 6.702], [2.314, 2.083, 10.632], [7.358, 10.509, 6.841], [0.856, 6.977, 10.154], [10.059, 7.046, 11.307], [3.294, 9.317, 1.945], [2.514, 0.715, 5.296], [3.962, 7.012, 10.201], [3.073, 9.977, 9.075], [6.304, 0.628, 5.271], [2.561, 3.427, 1.194], [5.728, 9.955, 8.779], [0.651, 0.024, 10.446], [8.293, 3.144, 8.53], [6.195, 2.401, 10.099], [5.77, 3.933, 1.525], [7.252, 10.985, 11.547], [8.088, 7.078, 4.2], [7.927, 3.717, 11.169]], "Si": [[5.21, 1.563, 9.008], [8.546, 11.316, 10.623], [1.538, 8.647, 5.145], [5.392, 1.817, 4.617], [4.385, 5.931, 11.288], [7.248, 9.777, 8.285], [11.505, 10.658, 11.329], [8.709, 2.77, 6.995], [1.3, 5.609, 9.45], [7.09, 6.637, 8.175], [7.881, 2.607, 9.971], [4.777, 9.091, 2.572], [7.279, 3.994, 4.536], [2.288, 3.919, 2.726], [2.568, 3.518, 11.29], [6.995, 6.711, 5.332], [11.579, 7.665, 11.269], [8.578, 6.066, 3.001], [2.793, 1.191, 3.794], [2.924, 9.4, 7.555], [3.952, 6.674, 8.595], [7.087, 0.399, 6.65], [4.507, 10.442, 9.708], [6.35, 9.654, 0.109], [1.306, 1.243, 9.61]], "Ti": [[6.083, 3.871, 11.549], [1.759, 10.269, 2.334], [4.612, 9.019, 5.34], [0.011, 3.437, 7.771]], "Zr": [[0.289, 6.693, 2.86], [5.077, 5.642, 2.621], [8.122, 6.654, 11.319], [2.91, 1.976, 6.828]]}}, "structure_relaxed_by_dft": {"cubic_cell_side_angstrom": 11.719, "positions_angstrom": {"O": [[4.866, 9.816, 11.161], [0.425, 10.585, 1.124], [11.592, 9.211, 10.728], [5.491, 6.247, 8.26], [10.129, 6.398, 2.706], [1.468, 3.313, 6.809], [2.061, 0.799, 8.297], [4.404, 1.296, 3.473], [6.003, 7.892, 5.732], [10.243, 3.204, 6.756], [8.363, 10.479, 9.277], [1.558, 4.609, 10.73], [6.038, 9.515, 1.663], [2.044, 2.614, 3.608], [3.584, 4.715, 3.35], [0.627, 7.399, 4.738], [6.453, 2.832, 3.883], [7.911, 6.051, 9.446], [7.643, 6.165, 6.731], [4.0, 10.213, 6.621], [4.094, 4.273, 10.979], [0.53, 7.608, 1.095], [1.049, 4.935, 2.739], [4.59, 0.363, 9.887], [1.53, 9.245, 6.72], [7.738, 3.581, 6.025], [3.59, 7.934, 7.699], [4.556, 2.563, 5.761], [5.06, 7.584, 3.1], [4.152, 2.553, 8.412], [6.255, 0.961, 7.947], [6.273, 5.364, 4.634], [2.264, 0.214, 2.62], [7.195, 8.382, 11.288], [7.677, 6.206, 1.669], [2.686, 5.679, 8.578], [8.475, 4.548, 3.607], [8.559, 1.201, 10.308], [9.947, 11.071, 11.395], [3.109, 8.205, 4.949], [1.189, 9.734, 3.965], [6.047, 5.7, 11.254], [0.117, 2.301, 9.178], [0.106, 5.105, 8.545], [4.911, 10.054, 3.904], [3.958, 6.241, 1.068], [7.462, 8.228, 8.195], [8.507, 1.197, 6.724], [2.32, 2.091, 10.661], [7.355, 10.534, 6.857], [0.863, 6.99, 10.199], [10.087, 7.086, 11.34], [3.291, 9.316, 1.946], [2.527, 0.711, 5.302], [3.995, 7.023, 10.232], [3.082, 10.013, 9.091], [6.309, 0.632, 5.284], [2.576, 3.441, 1.193], [5.736, 9.988, 8.803], [0.641, 0.042, 10.47], [8.313, 3.148, 8.547], [6.209, 2.42, 10.096], [5.792, 3.949, 1.54], [7.268, 10.994, 11.575], [8.094, 7.088, 4.202], [7.948, 3.701, 11.201]], "Si": [[5.216, 1.577, 9.023], [8.556, 11.332, 10.644], [1.551, 8.662, 5.156], [5.402, 1.822, 4.628], [4.415, 5.931, 11.313], [7.253, 9.796, 8.302], [11.53, 10.695, 11.352], [8.729, 2.777, 7.008], [1.305, 5.626, 9.481], [7.104, 6.649, 8.194], [7.894, 2.604, 9.985], [4.778, 9.105, 2.577], [7.287, 4.005, 4.558], [2.302, 3.925, 2.726], [2.586, 3.529, 11.316], [7.01, 6.726, 5.349], [11.613, 7.698, 11.3], [8.598, 6.077, 3.005], [2.803, 1.182, 3.795], [2.931, 9.426, 7.573], [3.967, 6.69, 8.621], [7.092, 0.401, 6.665], [4.515, 10.475, 9.731], [6.352, 9.669, 0.106], [1.306, 1.261, 9.636]], "Ti": [[6.117, 3.868, 11.59], [1.76, 10.278, 2.322], [4.641, 9.062, 5.356], [0.006, 3.462, 7.784]], "Zr": [[0.297, 6.713, 2.871], [5.098, 5.654, 2.637], [8.146, 6.672, 11.34], [2.91, 1.972, 6.844]]}}, "run_times": ["melt and quench on the learned potential PET-MAD-S 1.6 (with VASP's single points, to correct its pressure), 6 runs (99 to 102 atoms): 5,128 to 7,530 s each on 4 vCPUs (AMD EPYC).", "r²SCAN+rVV10 relaxation in VASP, 6 runs (99 to 102 atoms): 432 to 2,558 s each on 16 vCPUs (AMD EPYC, Intel Xeon).", "r²SCAN response to a field in VASP, 4 runs (99 to 102 atoms): 1,857 to 4,649 s each on 16 vCPUs (AMD EPYC).", "r²SCAN+rVV10 force constants in VASP, 4 runs (99 to 102 atoms): 584 to 766 s each on 16 vCPUs (AMD EPYC, Intel Xeon).", "r²SCAN+rVV10 elastic constants in VASP, 6 runs (99 to 102 atoms): 681 to 1,827 s each on 16 vCPUs (AMD EPYC).", "HSE06 levels in VASP, 4 runs (99 to 102 atoms): 85 to 255 s each on 16 vCPUs (AMD EPYC, Intel Xeon).", "r²SCAN optical spectrum in VASP, 4 runs (99 to 102 atoms): 551 to 1,025 s each on 16 vCPUs (AMD EPYC, Intel Xeon).", "r²SCAN response to a field in VASP (again, by damped steps, as the Born charges had missed their sum rule), 2 runs (99 atoms): 3,027 to 3,249 s each on 16 vCPUs (AMD EPYC)."]}